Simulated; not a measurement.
{"formula": "Mg5Au2", "space_group": "C2/c", "property": "relaxed structure and formation energy", "method": {"name": "r²SCAN", "program": "our DFT code", "known_error": "On alloys and other crystals with few anions or none in our tests, it missed measured formation enthalpies by 0.05 eV per atom and volumes by 1.5% on average. Its competing phases and elements may have used any of our builds. Put on one zero, their energies agreed within 0.13 meV per atom in nine of ten, but about one magnetic run in fifty ended in another state."}, "notes": ["A learned potential took the relaxation's first steps, and DFT finished it. No distortion of lower symmetry was looked for, except any that an order of spins or orbitals brings, so the crystal may be unstable against one.", "The values with spin–orbit coupling rest on a further run, with no atom moved. All the others leave it out. In our tests on six compounds, our DFT code and VASP differed by 0.01 eV per atom on average in the coupling's effect on the formation energy.", "The hull is built from a list of measured and predicted phases of these elements, in the same method. Most of those were relaxed by a learned potential and then loosely by DFT, which in a few left the potential's cell as it was.", "In our tests the cohesive energies of 22 transition metals missed by 0.4 eV per atom on average, and a compound carries its elements' errors in proportion.", "The states at the Fermi level are averaged over about 0.1 eV.", "A label such as Mg1 counts that element's sites, in the structure's order.", "The formation energy is relative to hcp Mg and fcc Au."], "values": {"formation_energy_eV_per_atom": -0.443, "energy_above_hull_meV_per_atom": 24, "cohesive_energy_eV_per_atom": 2.64, "band_gap_eV": 0.0, "states_at_fermi_level_per_eV_per_atom": 0.31, "unenhanced_sommerfeld_coefficient_mJ_per_K2_per_mol_of_atoms": 0.72, "density_g_per_cm3": 6.04, "volume_Å3_per_atom": 20.25, "magnetic_order": "none", "formation_energy_with_spin_orbit_eV_per_atom": -0.461, "band_gap_with_spin_orbit_eV": 0.0, "states_at_fermi_level_with_spin_orbit_per_eV_per_atom": 0.31, "dimensions_of_bonding": 3, "is_polar": false, "nearest_neighbours_Å": {"Mg–Au": 2.7}, "neighbours": {"Mg1": "4 Au (2 at 2.75 and 2 at 2.76 Å) and 8 Mg at 3.05 to 3.17 Å", "Mg2": "4 Au at 2.81 to 2.99 Å and 10 Mg at 3.13 to 3.55 Å", "Mg3": "3 Au (1 at 2.70, 1 at 2.75 and 1 at 2.76 Å) and 9 Mg at 3.04 to 3.55 Å", "Au": "9 Mg at 2.70 to 2.99 Å"}, "shortest_distances_of_other_pairs_Å": {"Au–Au": 3.55}, "lowest_mixture_of_other_formulas": [{"formula": "Mg3Au", "space_group": "P-3c1", "share_of_atoms": 0.571, "formation_energy_eV_per_atom": -0.434, "structure_is_from": "the Materials Project"}, {"formula": "Mg2Au", "space_group": "Pnma", "share_of_atoms": 0.429, "formation_energy_eV_per_atom": -0.512}], "energy_above_that_mixture_meV_per_atom": 24}, "structure": {"cell": {"a": 14.058, "b": 5.3, "c": 7.708, "beta": 99.23}, "sites": [["Mg", "4e", 0, 0.1582, 0.25], ["Mg", "8f", 0.0924, 0.341, 0.9291], ["Mg", "8f", 0.2191, 0.1156, 0.3258], ["Au", "8f", 0.1047, 0.1775, 0.5826]], "relaxed_in": "r²SCAN", "before_relaxation": {"source": "a guess, made by putting other elements into another crystal's structure, and relaxing or resizing it with learned potentials", "space_group": "C2/c", "cell": {"a": 14.314, "b": 5.262, "c": 7.6, "beta": 99.4}, "sites": [["Mg", "4e", 0, 0.1538, 0.25], ["Mg", "8f", 0.0914, 0.3376, 0.9297], ["Mg", "8f", 0.2166, 0.1217, 0.3234], ["Au", "8f", 0.1062, 0.1849, 0.5844]]}}, "notes_on_the_results": {"notes": ["Another structure of this formula, one from Alexandria in space group Ibam, lies 11 meV per atom below the crystal. That structure has a formation energy of −0.454 eV per atom and 19.4 Å³ per atom, and is listed with 14 atoms in its primitive cell. On its own mesh of k-points, that structure's gap is zero in r²SCAN.", "The relaxed crystal is itself among the listed phases, one built by analogy.", "No moments survive from a start with parallel spins."]}, "run_times": {"relaxation_and_ground_state": ["The learned potential PET-MAD, first guess at the structure, which DFT may not use (14 atoms): 9 s on 4 vCPUs (AMD EPYC).", "Our DFT code, r²SCAN single point, 2 runs (14 atoms): 18 s (120 k-points, light settings) and 29 s (36 k-points, spin-polarised) on 4 vCPUs (Intel Xeon).", "Our DFT code, r²SCAN single point, 2 runs (14 atoms): 18 s (120 k-points, spin-polarised, light settings) and 31 s (360 k-points) on 16 vCPUs (Intel Xeon).", "Our DFT code, r²SCAN relaxation, 2 runs (14 atoms): 20 s (162 k-points, 6 steps) and 46 s (360 k-points, 4 steps) on 16 vCPUs (Intel Xeon).", "Our DFT code, r²SCAN single point with band energies (14 atoms, 160 k-points, bands at 241 k-points): 38 s on 16 vCPUs (Intel Xeon).", "Our DFT code, r²SCAN single point with density of states (14 atoms, 72 k-points, 576-point k-mesh for the density of states): 18 s on 16 vCPUs (Intel Xeon).", "Our DFT code, r²SCAN+SOC single point with density of states (14 atoms, 72 k-points, 576-point k-mesh for the density of states): 99 s on 16 vCPUs (Intel Xeon).", "Together these used 76 vCPU-minutes."]}}